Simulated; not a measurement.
{"formula": "Tl4NpSe4", "space_group": "C2/m", "property": "refractive index and optical absorption", "method": {"name": "r²SCAN+rVV10 by independent particles, moved to HSE06's gap, without excitons, local fields, phonons or spin–orbit coupling", "program": "dft", "known_error": "We have no test on magnets, and in our tests on 54 other crystals with direct gaps over 1.2 eV, it missed the refractive index measured below the gap by 3% on average."}, "notes": ["In a magnet one shift for all transitions is crude, and those within an ion's own shell, which colour many such crystals, are missing. With Tl and Np, spin–orbit coupling could lower the edge by anything from almost nothing to about 1.2 eV, and no value from this spectrum is corrected for that. If p, d or f levels of Tl and Np form a band edge, spin–orbit coupling mixes them, which can brighten a weak or forbidden transition, though not one that parity forbids, and can shrink the spread between polarisations. r²SCAN+rVV10 misplaces the f levels of Np, so the transitions from or to them are unreliable.", "Spin–orbit coupling, which is left out, splits a partly filled f shell, and may change the gap and this spectrum markedly.", "The onsets share the error of HSE06's gap. We have no test on such magnets, and in our tests on four magnetic dioxides of actinides HSE06 missed the measured gap by 0.3 eV on average.", "Coordinates of k are in the reciprocal axes of the conventional cell.", "The remaining notes are on the crystal's structure and ground state.", "A partly filled 5f shell has several states in r²SCAN, and a calculation can end in one that is up to 0.1 eV per atom above the lowest, with another gap and another ranking of the magnetic orders.", "The ground state's moments on neptunium are the spins alone, without the orbital moments that spin–orbit coupling brings. The real moments on neptunium, and their order, may be quite different, or they may vanish.", "r²SCAN puts the filled 5f levels of neptunium too high and the empty ones too low, so the real gap may be much wider than r²SCAN's.", "r²SCAN+rVV10 can choose the wrong magnetic order, or give one to a crystal that really has none."], "caution": "Some of these results are doubtful; see the notes after them.", "structure": {"cell": {"a": 14.126, "b": 4.237, "c": 10.598, "beta": 121.11}, "sites": [["Tl", "4i", 0.1875, 0, 0.7579], ["Tl", "4i", 0.4213, 0, 0.5999], ["Np", "2a", 0, 0, 0], ["Se", "4i", 0.1715, 0, 0.2947], ["Se", "4i", 0.3921, 0, 0.0591]], "relaxed_in": "r²SCAN+rVV10", "starting_structure": "a calculated one from the Alexandria database"}, "values": {"refractive_index_at_long_wavelengths": 2.98, "electronic_permittivity": 8.86, "refractive_index_at_589_nm": 3.36, "refractive_index_at_589_nm_by_polarisation": {"at 48° from c": 3.32, "along b": 3.37, "at 17° from a": 3.39}, "birefringence_at_long_wavelengths": 0.066, "birefringence_at_589_nm": 0.073, "abbe_number": null, "onset_of_direct_absorption_at_1_per_μm_eV": 1.82, "onset_above_band_gap_eV": 0.58, "onset_of_direct_absorption_at_10_per_μm_eV": 2.71, "direct_absorption_at_589_nm_per_μm": 4.5, "efficiency_of_an_ideal_solar_cell_0.5_μm_thick_by_direct_absorption_percent": 16.7}, "ground_state": {"method": "r²SCAN+rVV10", "program": "dft", "energy_above_hull_meV_per_atom": 0, "magnetic_order": "ferromagnetic", "kind_of_order_is_decided_in_this_method": false}, "notes_on_the_results": {"notes": ["Every transition is moved up by 0.70 eV, which makes the least direct gap 1.69 eV, as in HSE06. The band gap in HSE06 is 1.24 eV, and without phonons nothing is absorbed between the two.", "The transition across r²SCAN+rVV10's least direct gap, at the zone-boundary point k = (0.5, 0.5, −0.5), is forbidden or nearly so: its Kane energy 2|p|²/m is under 0.01 eV. The first transition at that point whose mean Kane energy is 1 eV or more lies 1.64 eV higher.", "Some polarisation reaches 1 per μm at 1.77 eV, and at 1.86 eV all of them do, a spread of 0.09 eV. The first polarisation lies at 8° from a and the last along b, 90° apart.", "Up to 9 eV, the mean ε₂, smoothed by 0.1 eV, has a peak of 16 at 4.3 eV.", "Light of 589 nm lies above the direct gap, so the index there is the real part of a complex one, which we haven't tested and which can change fast with the wavelength. The mean index rises by 0.1851 from 656 to 486 nm, for an Abbe number of 12.8, which doesn't count, since the crystal absorbs at or near those wavelengths.", "Sunlight (AM1.5G) offers 38.0 mA/cm² above the band gap of 1.24 eV, of which a film 500 nm thick on a mirror, with no reflection at its front, absorbs 19.5 by direct transitions. With only the radiative loss of a perfect absorber with that gap, a film's efficiency would be 16.7%. With so indirect a gap a real film also absorbs with a phonon's help, as silicon does, and could be far more efficient.", "The remaining notes are on the crystal's structure and ground state.", "The magnetic order is undecided, since the lowest states are too close to rank with confidence.", "The gap depends on the order: in r²SCAN+rVV10 and on the same k-points, another state, with opposed spins and no net moment, has a gap that is 0.08 eV wider."]}, "run_times": {"this_property": ["HSE06 single point with band energies, 2 runs (9 atoms, 30 k-points, bands at 6 k-points, spin-polarised): 6.3 to 9.2 min each on 16 vCPUs.", "PBEsol+U single point, 2 runs (9 atoms, 10 k-points, spin-polarised): 15 s to 2.0 min each on 4 vCPUs (Intel Xeon).", "PBEsol+U search for the lowest filling of the orbitals (9 atoms, 10 k-points, spin-polarised, light settings): 98 s on 4 vCPUs (Intel Xeon).", "r²SCAN+rVV10 single point with independent-particle optics, 2 runs (9 atoms, 160 k-points, spin-polarised): 3.0 min (1 k-point for the optics, 27 empty bands) and 11 min (60 empty bands, k·p interpolation between the k-points) on 16 vCPUs (Intel Xeon).", "Together these used 8.0 vCPU-hours."]}}